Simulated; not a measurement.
{"formula": "Sr2Rh4Ga3Sn", "space_group": "P-4m2", "property": "plasma frequency and Fermi velocity", "method": {"name": "r²SCAN", "program": "The DFT code and BoltzTraP2 26.3.1", "known_error": "In our tests on 28 metals, its plasma frequencies missed the measured ones by 13% in the median and were mostly too high, most of all in the magnets Fe and FeSn, at 1.7 and 2.6 times the measured."}, "notes": ["BoltzTraP2 interpolated the bands from 252 irreducible k-points. The sums over the Fermi surface are at 300 K, without spin–orbit coupling. The plasma frequency is Drude's, unscreened. All electrons are taken to have one mean free path λ, which isn't calculated. Correlations that make electrons heavier are left out."], "structure": {"cell": {"a": 4.404, "c": 10.199}, "sites": [["Sr", "2g", 0, 0.5, 0.2331], ["Rh", "1a", 0, 0, 0], ["Rh", "1b", 0.5, 0.5, 0], ["Rh", "2g", 0, 0.5, 0.6341], ["Ga", "1c", 0.5, 0.5, 0.5], ["Ga", "2g", 0, 0.5, 0.8848], ["Sn", "1d", 0, 0, 0.5]], "relaxed_in": "r²SCAN", "starting_structure": "a calculated one from the Alexandria database"}, "values": {"plasma_frequency_eV": 3.82, "rms_fermi_velocity_1e5_m_per_s": 4.71, "resistivity_times_mean_free_path_1e-16_ohm_m2": 17.0, "lowest_plasma_frequency_eV": 2.72, "highest_plasma_frequency_eV": 4.26, "resistivity_times_mean_free_path_along_best_axis_1e-16_ohm_m2": 13.8, "resistivity_times_mean_free_path_along_worst_axis_1e-16_ohm_m2": 32.5}, "ground_state": {"method": "r²SCAN", "program": "dft", "energy_above_hull_meV_per_atom": 49, "magnetic_order": "none"}, "notes_on_the_results": {"notes": ["The plasma frequency is 4.26 eV in the ab plane and 2.72 along c, with a root mean square of 3.82. On their own k-mesh, these sums have 0.50 states per eV and atom at the Fermi level.", "The resistivity times λ is 13.8 × 10⁻¹⁶ Ω m² in the ab plane and 32.5 along c, with a harmonic mean of 17.0."]}, "run_times": {"this_property": ["r²SCAN single point with band energies (10 atoms, 256 k-points, bands at 50 k-points): 25 s on 4 vCPUs (AMD EPYC).", "r²SCAN single point with band energies, 4 runs (10 atoms, 256 k-points): from 14 s (bands at 115 k-points) to 37 s (bands at 252 k-points) on 16 vCPUs, summing to 2.0 min.", "BoltzTraP2, band interpolation and Boltzmann transport, 3 runs (10 atoms, 8 bands): from 4 s (50 irreducible k-points) to 5 s (252 irreducible k-points) on 4 vCPUs (AMD EPYC), summing to 14 s.", "Together these used 34 vCPU-minutes."]}}